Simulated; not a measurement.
{"formula": "CaNiSbO(PO4)2", "space_group": "Pnma", "property": "altermagnetism and spin splitting", "method": {"name": "r²SCAN+U (U = 2.4 eV on Ni)", "program": "dft", "known_error": "Its classing of a given order agreed with a second analysis for all 137 antiferromagnets in our tests, and r²SCAN overstated the largest splitting by 40% in the one metal that we set against photoemission (Yang et al., arXiv:2405.12575)."}, "notes": ["The splittings leave out spin–orbit coupling, and are between each band and the same band of the other spin at its k-point. A mean splitting is over a mesh of 251 k-points that is skewed to keep off the planes where symmetry allows no splitting. Bands are paired in order of energy, which understates a splitting where they cross.", "The remaining notes are on the crystal's structure and ground state.", "In our tests on oxides of divalent Mn or Ni, the gap in r²SCAN with a U was mostly too narrow, by up to 1.8 eV.", "r²SCAN+U can choose the wrong magnetic order, or give one to a crystal that really has none."], "structure": {"cell": {"a": 14.59, "b": 6.61, "c": 7.159}, "sites": [["Ca", "4c", 0.2057, 0.25, 0.1052], ["Ni", "4a", 0, 0, 0], ["Sb", "4c", 0.1182, 0.25, 0.6359], ["P", "4c", 0.3161, 0.25, 0.6075], ["P", "4c", 0.4241, 0.25, 0.1346], ["O", "4c", 0.0671, 0.25, 0.8823], ["O", "4c", 0.2487, 0.25, 0.4385], ["O", "4c", 0.2469, 0.25, 0.7769], ["O", "4c", 0.4842, 0.25, 0.3085], ["O", "4c", 0.479, 0.25, 0.953], ["O", "8d", 0.1268, 0.5571, 0.1139], ["O", "8d", 0.143, 0.5678, 0.6335]], "relaxed_in": "r²SCAN+U (U = 2.4 eV on Ni)", "starting_structure": "a calculated one from the Materials Project"}, "values": {"is_altermagnet": true, "largest_spin_moment_within_a_sphere_μB": 1.73, "wave_type": "d", "mean_splitting_in_the_top_1_eV_of_filled_states_eV": 0.0, "mean_splitting_in_the_bottom_1_eV_of_empty_states_eV": 0.0, "largest_splitting_in_those_filled_states_eV": 0.002, "is_clearly_below_other_sorts_of_order": true, "best_other_order_less_best_altermagnet_meV_per_magnetic_atom": 2.4}, "ground_state": {"method": "r²SCAN+U", "program": "dft", "energy_above_hull_meV_per_atom": 94, "magnetic_order": "antiferromagnetic"}, "notes_on_the_results": {"notes": ["In the calculated order, spins are parallel out to 7.88 Å, and opposed in all of the Ni–Ni pairs at 8.13 Å and in all at 8.77 Å. The real crystal's pattern can be another.", "It is an altermagnet, of d-wave type. No translation or inversion takes one spin's atoms to the other's, but a twofold screw rotation does. So the two spins' bands are split, with a sign that changes across two surfaces through Γ. Of the orders that were searched, the best that isn't an altermagnet lies 8.8 meV per Ni higher. That compares the best order of each sort on the structure and k-points of the search's rougher runs, and so leaves out what each gains by relaxing. An order that alternates from cell to cell is no altermagnet. For each of the 7 distinct ways to double the cell, the one that is most like this order was also run, with no atom moved from this order's own relaxed structure. The lowest of those, which alternates across the (001) planes, lies 2.4 meV per Ni higher. The energy that is given for the best other order counts the lowest of the doubled cells too."]}, "run_times": {"this_property": ["r²SCAN+U single point with band energies (56 atoms, 60 k-points, bands at 125 k-points, spin-polarised): 3.6 min on 16 vCPUs (Intel Xeon).", "r²SCAN+U single point, 8 runs (spin-polarised): from 54 s (56 atoms, 32 k-points) to 3.1 min (112 atoms, 16 k-points) on 16 vCPUs (Intel Xeon), summing to 17 min.", "Together these used 5.5 vCPU-hours."]}}